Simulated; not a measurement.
{"formula": "NaLaSe4", "space_group": "P4/nbm", "property": "electric field gradients and quadrupole couplings", "method": {"name": "r²SCAN+rVV10", "program": "dft", "known_error": "In our tests on 74 crystals, 83 quadrupole couplings of various elements lay typically 10% from the measured ones, and within 25% four times in five, though small ones can be far off."}, "notes": ["The gradients are for atoms at rest. Vzz is the tensor's principal value of largest size. A coupling is the size of eQVzz/h, for the isotope's tabulated quadrupole moment Q (Stone, IAEA, INDC(NDS)-0833, 2021)."], "caution": "The crystal's structure or ground state is in some doubt; see the notes after the results.", "values": {"sites": {"Na": {"Vzz_1e21_V_per_m2": 0.106, "asymmetry": 0.0, "Vzz_axis": "along c", "isotope": "23Na", "quadrupole_coupling_size_MHz": 0.266, "highest_NQR_line_MHz": 0.133}, "La": {"Vzz_1e21_V_per_m2": 0.62, "asymmetry": 0.0, "isotope": "139La", "quadrupole_coupling_size_MHz": 3.1, "highest_NQR_line_MHz": 0.664}, "Se": {"Vzz_1e21_V_per_m2": 54.8, "asymmetry": 0.08}}}, "structure": {"origin_choice": 2, "cell": {"a": 6.34, "c": 7.645}, "sites": [["Na", "2a", 0.25, 0.25, 0], ["La", "2b", 0.25, 0.25, 0.5], ["Se", "8m", 0.1165, 0.8835, 0.2552]], "relaxed_in": "r²SCAN+rVV10", "starting_structure": "a calculated one, made by putting other elements into a structure from the Materials Project or the Crystallography Open Database and relaxing it with the learned potential PET-OMat"}, "ground_state": {"method": "r²SCAN+rVV10", "program": "dft", "energy_above_hull_meV_per_atom": 14, "magnetic_order": "none"}, "notes_on_the_results": {"notes": ["The remaining notes are on the crystal's structure and ground state.", "At its size, the gap in r²SCAN+rVV10 is typically 20 to 40% too narrow, by our tests, and can be under half the real one."]}, "run_times": {"this_property": ["r²SCAN+rVV10 single point with electric field gradients (12 atoms, 150 k-points): 16 s on 4 vCPUs (Intel Xeon)."]}}